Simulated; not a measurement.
{"formula": "C13H13FN2O3", "space_group": "P-1", "property": "electric field gradients and quadrupole couplings", "method": {"name": "r²SCAN+rVV10", "program": "dft", "known_error": "In our tests on 74 crystals, 83 quadrupole couplings of various elements lay typically 10% from the measured ones, and within 25% four times in five, though small ones can be far off."}, "notes": ["The gradients are for atoms at rest. Vzz is the tensor's principal value of largest size. A coupling is the size of eQVzz/h, for the isotope's tabulated quadrupole moment Q (Stone, IAEA, INDC(NDS)-0833, 2021). A site's number counts its element's sites in the structure's order.", "Our tests had no ²H, and no ¹⁴N in a molecule. Where water or a CH₃, NH₃ or NH₄ group turns, a measured coupling is an average, and can be far smaller.", "The remaining notes are on the crystal's structure and ground state.", "In a crystal of molecules, the gap in r²SCAN+rVV10 was typically 35 to 45% narrower than by G₀W₀ in our tests."], "caution": "Some of these results are doubtful; see the notes after them.", "structure": {"cell": {"a": 6.808, "b": 7.765, "c": 12.477, "alpha": 82.39, "beta": 79.94, "gamma": 69.16}, "sites": [["C", "2i", 0.0357, 0.3309, 0.2786], ["C", "2i", 0.0782, 0.4445, 0.1901], ["C", "2i", 0.1206, 0.8494, 0.3722], ["C", "2i", 0.1103, 0.1377, 0.2807], ["C", "2i", 0.2031, 0.3609, 0.0972], ["C", "2i", 0.2336, 0.0579, 0.1868], ["C", "2i", 0.2164, 0.6413, 0.9843], ["C", "2i", 0.2246, 0.917, 0.8721], ["C", "2i", 0.2774, 0.1693, 0.0963], ["C", "2i", 0.2852, 0.7233, 0.8862], ["C", "2i", 0.4129, 0.6133, 0.7966], ["C", "2i", 0.4085, 0.2418, 0.4788], ["C", "2i", 0.4309, 0.384, 0.3878], ["H", "2i", 0.0703, 0.7999, 0.4542], ["H", "2i", 0.0103, 0.5931, 0.1943], ["H", "2i", 0.0434, 0.8145, 0.3125], ["H", "2i", 0.1189, 0.7278, 0.0488], ["H", "2i", 0.2926, 0.7893, 0.3517], ["H", "2i", 0.2953, 0.9092, 0.184], ["H", "2i", 0.2778, 0.4767, 0.3661], ["H", "2i", 0.3495, 0.3864, 0.9378], ["H", "2i", 0.3689, 0.1077, 0.0224], ["H", "2i", 0.3256, 0.3087, 0.5534], ["H", "2i", 0.3181, 0.1629, 0.4579], ["H", "2i", 0.4356, 0.8536, 0.5056], ["H", "2i", 0.4817, 0.5326, 0.5934], ["O", "2i", 0.0556, 0.0457, 0.3739], ["O", "2i", 0.4499, 0.7162, 0.7062], ["O", "2i", 0.4792, 0.4433, 0.8025], ["N", "2i", 0.1756, 0.0769, 0.8599], ["N", "2i", 0.2602, 0.4601, 0.0023], ["F", "2i", 0.0837, 0.5915, 0.6303]], "relaxed_in": "r²SCAN+rVV10", "starting_structure": "a measured one from the Crystallography Open Database"}, "values": {"sites": {"C1": {"Vzz_1e21_V_per_m2": 4.43, "asymmetry": 0.75}, "C2": {"Vzz_1e21_V_per_m2": 1.59, "asymmetry": 0.3}, "C3": {"Vzz_1e21_V_per_m2": 4.84, "asymmetry": 0.11}, "C4": {"Vzz_1e21_V_per_m2": -2.77, "asymmetry": 0.44}, "C5": {"Vzz_1e21_V_per_m2": -2.59, "asymmetry": 0.36}, "C6": {"Vzz_1e21_V_per_m2": 2.1, "asymmetry": 0.3}, "C7": {"Vzz_1e21_V_per_m2": 3.37, "asymmetry": 0.88}, "C8": {"Vzz_1e21_V_per_m2": -3.64, "asymmetry": 0.02}, "C9": {"Vzz_1e21_V_per_m2": 2.06, "asymmetry": 0.24}, "C10": {"Vzz_1e21_V_per_m2": 1.62, "asymmetry": 0.91}, "C11": {"Vzz_1e21_V_per_m2": -2.87, "asymmetry": 0.95}, "C12": {"Vzz_1e21_V_per_m2": 0.74, "asymmetry": 0.05}, "C13": {"Vzz_1e21_V_per_m2": 4.92, "asymmetry": 0.05}, "H1": {"Vzz_1e21_V_per_m2": 2.75, "asymmetry": 0.09, "isotope": "2H", "quadrupole_coupling_size_MHz": 0.19, "highest_NQR_line_MHz": 0.147}, "H2": {"Vzz_1e21_V_per_m2": 2.77, "asymmetry": 0.1, "isotope": "2H", "quadrupole_coupling_size_MHz": 0.191, "highest_NQR_line_MHz": 0.148}, "H3": {"Vzz_1e21_V_per_m2": 2.67, "asymmetry": 0.09, "isotope": "2H", "quadrupole_coupling_size_MHz": 0.184, "highest_NQR_line_MHz": 0.142}, "H4": {"Vzz_1e21_V_per_m2": 2.62, "asymmetry": 0.1, "isotope": "2H", "quadrupole_coupling_size_MHz": 0.181, "highest_NQR_line_MHz": 0.14}, "H5": {"Vzz_1e21_V_per_m2": 2.67, "asymmetry": 0.09, "isotope": "2H", "quadrupole_coupling_size_MHz": 0.185, "highest_NQR_line_MHz": 0.143}, "H6": {"Vzz_1e21_V_per_m2": 2.86, "asymmetry": 0.09, "isotope": "2H", "quadrupole_coupling_size_MHz": 0.197, "highest_NQR_line_MHz": 0.153}, "H7": {"Vzz_1e21_V_per_m2": 2.72, "asymmetry": 0.07, "isotope": "2H", "quadrupole_coupling_size_MHz": 0.188, "highest_NQR_line_MHz": 0.144}, "H8": {"Vzz_1e21_V_per_m2": 2.99, "asymmetry": 0.17, "isotope": "2H", "quadrupole_coupling_size_MHz": 0.207, "highest_NQR_line_MHz": 0.164}, "H9": {"Vzz_1e21_V_per_m2": 2.91, "asymmetry": 0.1, "isotope": "2H", "quadrupole_coupling_size_MHz": 0.201, "highest_NQR_line_MHz": 0.156}, "H10": {"Vzz_1e21_V_per_m2": 2.8, "asymmetry": 0.03, "isotope": "2H", "quadrupole_coupling_size_MHz": 0.194, "highest_NQR_line_MHz": 0.147}, "H11": {"Vzz_1e21_V_per_m2": 2.8, "asymmetry": 0.03, "isotope": "2H", "quadrupole_coupling_size_MHz": 0.193, "highest_NQR_line_MHz": 0.147}, "H12": {"Vzz_1e21_V_per_m2": 2.82, "asymmetry": 0.02, "isotope": "2H", "quadrupole_coupling_size_MHz": 0.195, "highest_NQR_line_MHz": 0.147}, "H13": {"Vzz_1e21_V_per_m2": 2.7, "asymmetry": 0.08, "isotope": "2H", "quadrupole_coupling_size_MHz": 0.187, "highest_NQR_line_MHz": 0.144}, "O1": {"Vzz_1e21_V_per_m2": 17.4, "asymmetry": 0.7, "isotope": "17O", "quadrupole_coupling_size_MHz": 10.8, "highest_NQR_line_MHz": 2.99}, "O2": {"Vzz_1e21_V_per_m2": 15.4, "asymmetry": 0.42, "isotope": "17O", "quadrupole_coupling_size_MHz": 9.53, "highest_NQR_line_MHz": 2.77}, "O3": {"Vzz_1e21_V_per_m2": -13.6, "asymmetry": 0.32, "isotope": "17O", "quadrupole_coupling_size_MHz": 8.39, "highest_NQR_line_MHz": 2.47}, "N1": {"Vzz_1e21_V_per_m2": -7.0, "asymmetry": 0.52, "Vzz_axis": "towards a neighbouring C", "isotope": "14N", "quadrupole_coupling_size_MHz": 3.46, "highest_NQR_line_MHz": 3.04}, "N2": {"Vzz_1e21_V_per_m2": -5.27, "asymmetry": 0.62, "Vzz_axis": "at 88° to the line to its nearest atom, an H", "isotope": "14N", "quadrupole_coupling_size_MHz": 2.61, "highest_NQR_line_MHz": 2.36}, "F": {"Vzz_1e21_V_per_m2": 27.6, "asymmetry": 0.17}}}, "ground_state": {"method": "r²SCAN+rVV10", "program": "dft", "energy_above_hull_meV_per_atom": 275, "magnetic_order": "none"}, "notes_on_the_results": {"notes": ["By Löwdin's projections, N1's p orbital along the axis of Vzz holds 1.49 electrons, and the two across it 1.15 each on average; N2's p orbital along the axis of Vzz holds 1.52 electrons, and the two across it 1.25 each on average. These counts move charge from anions to cations, so they compare only between sites with like neighbours, and to about 0.03 electron. In our tests such counts followed large changes of a gradient, but not always those of about 10%.", "Where the asymmetry is near 1, Vzz's sign and axis say little.", "The remaining notes are on the crystal's structure and ground state.", "Its volume ends 10% smaller and its cell's c ends 7% shorter than in the measured structure from which it began. The calculation leaves out thermal and zero-point expansion."]}, "run_times": {"this_property": ["r²SCAN+rVV10 single point with electric field gradients (64 atoms, 80 k-points): 35 s on 16 vCPUs (Intel Xeon).", "r²SCAN+rVV10 single point (64 atoms, 80 k-points): 40 s on 16 vCPUs (AMD EPYC).", "Together these used 20 vCPU-minutes."]}}